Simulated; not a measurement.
{"property": "migration barrier of a dopant or an impurity", "host": "Ti", "host_structure": "hcp", "guest": "He", "defect": "interstitial He", "definition": "The highest point of the lowest path that was found on which the guest can travel without end in at least one direction, counted from the defect's lowest form (a form is a relaxed local minimum). As for diffusion in equilibrium, the path needn't pass through that form, though a guest that starts there has to get out of it first. The guest may take a host atom's site while that atom stays beside it (within 3.3 Å for the lowest form, unless the path has a lower one, and about 4.7 Å on the way). It leaves out the energy to form the defect, and any trapping at others.", "method": "Plane-wave PAW DFT in our DFT code, on the host's r²SCAN lattice, with the supercell fixed and all atoms free. Forms were relaxed from many starts and joined by climbing-image elastic bands, in r²SCAN at 420 eV, in 96 sites with 2×2×2 k-points. In all it took 13 relaxations and 14 bands in r²SCAN. r²SCAN's barrier is from single points on the deciding structures, at 520 eV with 4×4×3 k-points. It has no spin polarisation. There is no zero-point, thermal, spin–orbit or added dispersion term.", "known_errors": "r²SCAN missed 13 measured barriers of H, C, N and O in elemental metals by 0.18 eV on average (at worst 0.60 too high). No compound was checked. The search can miss a lower form or path. A second one, with other random starts and twice the effort, moved 3 of 97 barriers by over 0.1 eV. VASP, on the same structures, came within 0.02 eV of 18 r²SCAN barriers of closed-shell defects in hosts with a gap, on average, and 0.11 at worst.", "migration_barrier_eV": {"r2SCAN": 0.35}, "r2SCAN_barrier_is_for_travel": "in all three dimensions, to within about 0.05 eV", "directions": {"about": "These are r²SCAN's as relaxed, and those by extent count from form A. Directions and planes are in the conventional cell, and stand for their equivalents, which together may span more dimensions than one path does. All but the lowest had a lighter search, and so are upper bounds.", "r2SCAN_barriers_by_extent_of_travel_eV": {"within the (0 0 1) plane": 0.31, "in all three dimensions": 0.33}}, "path": {"about": "Structures and energies here are r²SCAN's as relaxed, before the final single points, and energies count from form A. A letter stands for all of a form's copies by symmetry, and a hop may be taken either way. Up to five of the lowest forms are listed, with those on the path. Other atoms than those named may lie well off their sites.", "forms": {"A": {"r2SCAN_energy_eV": 0.0, "is": "He between the sites. Nearest to the guest are 3 Ti at 1.84 Å."}, "B": {"r2SCAN_energy_eV": 0.16, "is": "He between the sites. Nearest to the guest are 4 Ti at 1.86 to 2.00 Å."}}, "hops": [{"hop": 1, "between": ["A", "B"], "largest_moves": "He by 1.8 Å", "r2SCAN_energies_along_it_eV": [0.0, 0.09, 0.3, 0.31, 0.31, 0.21, 0.16], "is_the_highest": true}], "a_sequence_of_hops_that_repeats": [1, 1], "at_the_highest_saddle": "Nearest to the guest are 3 Ti at 1.89 to 1.91 Å."}, "r2SCAN_as_relaxed_by_sites_in_the_supercell_eV": {"96": 0.31}, "structures": {"about": "The cells are the host's r²SCAN ones. The atoms are those within 4.5 Å of the guest, in Å from it, as r²SCAN relaxed them. The saddle needn't lie beside the lowest form.", "space_group": "P6_3/mmc (194)", "conventional_cell_ang": [[2.935, 0.0, 0.0], [-1.468, 2.542, 0.0], [0.0, 0.0, 4.639]], "supercell_ang": [[11.742, 0.0, 0.0], [-5.871, 10.168, 0.0], [0.0, 0.0, 13.918]], "lowest_form": ["He 0.00 0.00 0.00", "Ti 1.59 -0.92 0.00", "Ti 0.00 1.84 0.00", "Ti -1.59 -0.92 0.00", "Ti -1.50 0.86 2.38", "Ti 0.00 -1.73 2.38", "Ti 1.50 0.86 2.38", "Ti -1.50 0.86 -2.38", "Ti 0.00 -1.73 -2.38", "Ti 1.50 0.86 -2.38", "Ti 0.00 -3.39 0.00", "Ti 2.93 1.69 0.00", "Ti -2.93 1.69 0.00", "Ti 0.00 3.40 -2.33", "Ti -2.95 -1.70 -2.33", "Ti 2.95 -1.70 -2.33", "Ti 0.00 3.40 2.34", "Ti -2.95 -1.70 2.34", "Ti 2.95 -1.70 2.34", "Ti 4.41 -0.86 0.00", "Ti 2.95 -3.39 0.00", "Ti -4.41 -0.86 0.00", "Ti -1.46 4.25 0.00", "Ti 1.46 4.26 0.00", "Ti -2.96 -3.39 0.00"], "highest_saddle": ["He 0.00 0.00 0.00", "Ti -1.02 0.59 -1.48", "Ti -0.94 -1.29 1.05", "Ti 0.64 1.46 1.06", "Ti 2.17 0.49 -1.45", "Ti 0.66 -2.13 -1.45", "Ti 2.18 -1.26 0.99", "Ti -2.42 1.40 0.99", "Ti 0.63 3.04 -1.36", "Ti -2.32 -2.06 -1.36", "Ti -0.91 0.53 3.25", "Ti 0.60 -2.03 3.25", "Ti 2.06 0.50 3.25", "Ti 3.53 1.35 0.93", "Ti 0.60 -3.73 0.93", "Ti 0.59 1.34 -3.66", "Ti -0.86 -1.18 -3.66", "Ti -3.79 -1.18 0.97", "Ti -0.87 3.87 0.97", "Ti -2.36 3.03 -1.39", "Ti -3.81 0.53 -1.39", "Ti 3.57 -2.06 -1.37", "Ti 2.09 -1.21 -3.71"]}, "warnings_in_any_run_including_those_set_aside": {"cutoff_below_recommended": "The cutoff of 520 eV is below the recommended 700 eV.", "neb_end_point": "The last end point is at least 0.137 eV higher than another geometry on the same side of the energy maximum, so the barrier from this end point is underestimated."}, "run_times": ["a stretch of the search, which is many r²SCAN relaxations and elastic bands, in our DFT code, 3 runs (97 atoms): 4,547 to 6,510 s each on 16 vCPUs (AMD EPYC).", "r²SCAN single point, at the higher cutoff and on the finer mesh, in our DFT code, 4 runs (97 atoms): 252 to 304 s each on 16 vCPUs (AMD EPYC)."]}